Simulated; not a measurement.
{"formula": "Os2Ge3", "space_group": "Pbcn", "property": "effective masses", "method": {"name": "r²SCAN without spin–orbit coupling or phonons, as the bare bands' conductivity masses, averaged over each edge's carriers at 300 K", "program": "The DFT code and BoltzTraP2 26.3.1", "known_error": "We have no test on the edges of a gap that may lie between d levels, whose masses depend strongly on the functional."}, "notes": ["A carrier's mass is the harmonic mean over directions.", "The distance to the next band is the least at one k-point, among the states within 0.1 eV of the edge.", "Spin–orbit coupling on its heavy atoms can change the masses markedly.", "Coordinates of k are in the reciprocal axes of the conventional cell.", "The remaining notes are on the crystal's structure and ground state.", "In an intermetallic compound, boride, carbide or silicide of a transition metal, the gap in r²SCAN can be too wide as well as too narrow.", "With spin–orbit coupling a gap in r²SCAN is usually too narrow, so it needn't be nearer the real one than the gap without."], "caution": "Some of these results are doubtful; see the notes after them.", "values": {"electron_mass_mₑ": 0.47, "electron_masses_by_direction_mₑ": {"along c": 0.21, "along b": 0.82, "along a": 2.9}, "electron_density_of_states_mass_mₑ": 0.67, "effective_density_of_conduction_states_at_300_K_per_cm3": 1.4e+19, "conduction_bottom_at": "Γ", "distance_to_the_next_conduction_band_eV": 0.0, "hole_mass_mₑ": 0.5, "hole_masses_by_direction_mₑ": {"along b": 0.31, "along a": 0.56, "along c": 1.0}, "hole_density_of_states_mass_mₑ": 0.52, "effective_density_of_valence_states_at_300_K_per_cm3": 9.4e+18, "valence_top_at": "Γ", "distance_to_the_next_valence_band_eV": 0.03}, "structure": {"cell": {"a": 11.534, "b": 9.259, "c": 5.772}, "sites": [["Os", "4c", 0, 0.039, 0.25], ["Os", "4c", 0, 0.5755, 0.25], ["Os", "8d", 0.2452, 0.1869, 0.2415], ["Ge", "8d", 0.0737, 0.2119, 0.9563], ["Ge", "8d", 0.1318, 0.3953, 0.4012], ["Ge", "8d", 0.1787, 0.0655, 0.5913]], "relaxed_in": "r²SCAN", "starting_structure": "a calculated one from the Materials Project"}, "ground_state": {"method": "r²SCAN", "program": "dft", "energy_above_hull_meV_per_atom": 0, "magnetic_order": "none"}, "notes_on_the_results": {"notes": ["With spin–orbit coupling the valence top is at a point near k = (0, 0, 0.44), so the holes' masses may differ from these.", "The remaining notes are on the crystal's structure and ground state.", "The ground state's band edges weren't searched for again with spin–orbit coupling, so its gap with that may be too wide."]}, "run_times": {"this_property": ["r²SCAN single point with band energies, 6 runs (40 atoms, 54 k-points): from 25 s (bands at 24 k-points) to 3.5 min (bands at 320 k-points) on 16 vCPUs, summing to 13 min.", "BoltzTraP2, band interpolation and Boltzmann transport (40 atoms, 12 bands, 642 irreducible k-points): 10 s on 4 vCPUs (Intel Xeon).", "Together these used 3.4 vCPU-hours."]}}